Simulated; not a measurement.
{"material": "Ni(001) on BaWO₄(001) (scheelite structure)", "family": "metal films on oxides and halides", "design": {"metal": "Ni(001)", "substrate": "BaWO4(001)"}, "interface": "Ni(001) on BaWO₄(001) (scheelite structure)", "metal_structure": "fcc", "model": "A clean film on a clean face, at 0 K. It is strained to a common cell with at least six of its atoms to a layer, and never to a smaller one or a multiple of that, even where the two lattices match, so it usually meets the face at many different sites. The work of adhesion is the work to part them, or twice the metal's surface energy if that is less. The contact angle follows from it by the Young–Dupré equation.", "method": "r²SCAN+rVV10 with PAW at 450 eV, in the DFT code. The learned potential PET-MAD searched for the face's reconstruction and the film's placing, and DFT relaxed the lowest that it found, with the ceramic's lower half held and the film's outer layers rigid. There is no dipole correction. Each material's crystal and surface energy, and an insulator's band edges, were calculated once beforehand, and aren't among this design's timed runs.", "check_against_measurements": {"summary": "The work of adhesion was compared with published wetting, mostly read at second hand (Harding 1970, Ogino 1973, Li 1992, Gladkikh 2015, and others). Nearly all is of liquid drops, whose works were divided by 0.78, the median ratio of the liquids' measured tensions to the calculated surface energies. On 46 pairs, changes were 0.73 J/m² off, against 0.84 for predicting none, but changes of substrate alone were no better than predicting none, and Fe, Co and Ni on silica came out about 1 J/m² too low. So the least change is supported only for a change of metal. A single contact angle, fitted to all pairs, does better, at 0.60. Pairs that reacted in the laboratory were left out, though some are allowed here, such as Ti on MgO. The angle was not scored, and the height and the barrier are unchecked. Three pairs that were found later, on Y₂O₃ and BaTiO₃, were missed by 0.4 to 0.6 J/m², and leave those figures nearly as they are. Only 16 of the listed crystals were compared, so the rest are unchecked, as are films of Sb, Bi and compounds.", "properties": {"work of adhesion": {"bar": "missed, with an error in a change of 0.73 J/m² where at most 0.45 was allowed, and 73% of signs right where 80% were needed", "least_change_taken_as_resolved": "0.8 J/m²"}}, "failed": {"a work of adhesion's change between two substrates": "an error in a change of 0.68 J/m², against a bar of 0.45 and 0.60 for predicting no change"}}, "warnings": ["The pair was screened for reactions by a potential with no spin, which can miss this metal's.", "There is no Hubbard U, and no spin unless the metal is a magnet, so electrons that pass to the oxide's cations are poorly described."], "work_of_adhesion_J_per_m2": 0.99, "work_to_part_J_per_m2": 0.99, "work_to_part_before_sides_relax_J_per_m2": 1.5, "work_to_part_by_PET_MAD_J_per_m2": 0.7, "given_back_as_sides_relax_J_per_m2": {"film": 0.09, "ceramic": 0.42}, "contact_angle_degrees": 131, "metal_surface_energy_J_per_m2": 2.91, "ceramic_surface_energy_mean_of_both_faces_J_per_m2": 0.58, "first_layer_above_highest_ceramic_atom_angstrom": 1.66, "first_layer_to_nearest_ceramic_atom": {"Ni–O": {"least_angstrom": 1.91, "mean_angstrom": 2.49, "film_atoms": 21, "film_atoms_near_the_least": 11, "near_means_within_angstrom": 0.35}, "Ni–Ba": {"least_angstrom": 3.04, "mean_angstrom": 3.66, "film_atoms": 21, "film_atoms_near_the_least": 6, "near_means_within_angstrom": 0.35}, "Ni–W": {"least_angstrom": 2.68, "mean_angstrom": 3.48, "film_atoms": 21, "film_atoms_near_the_least": 5, "near_means_within_angstrom": 0.35}}, "in_the_top_angstrom_of_a_cell_of_the_bare_face": "2 O and 1 Ba", "area_angstrom2": 126.1, "film_principal_strains": [0.0558, -0.0533], "angle_as_laid_between_film_shortest_in_plane_bond_and_face_shortest_repeat_degrees": 26.6, "k_mesh": [5, 1, 1], "electron_barrier_with_HSE06_edges_eV": 2.02, "ceramic_HSE06_gap_on_its_mesh_eV": 6.33, "barrier_range_over_the_middle_atoms_eV": 0.67, "barrier_definition": "The bulk's HSE06 conduction edge, lined up on the electrostatic potential at the slab's middle atoms, less the slab's r²SCAN+rVV10 Fermi level. The range is the span of those atoms' line-ups. That span is between single sites of a thin, relaxed slab, and isn't the mean's error. In 173 test designs the innermost atoms alone moved the mean by at most about 0.25 eV.", "bulk_HSE06_and_r2SCAN_edges_seconds_on_16_CPUs": 168, "crystals": ["BaWO₄ is indexed in I41/a, with a = 5.615 Å, c = 12.570 Å, as DFT relaxed it. It started from the Materials Project's entry mp-19048, which PET-MAD relaxed first."], "structure_relaxed_by_PET_MAD": {"cell_angstrom": [[5.615, 0.0, 0.0], [0.0, 22.459, 0.0], [0.0, 0.0, 29.469]], "elements": ["O", "O", "O", "O", "O", "O", "O", "O", "Ba", "Ba", "Ba", "Ba", "W", "W", "W", "W", "O", "O", "O", "O", "O", "O", "O", "O", "O", "O", "O", "O", "O", "O", "O", "O", "Ba", "Ba", "Ba", "Ba", "W", "W", "W", "W", "O", "O", "O", "O", "O", "O", "O", "O", "O", "O", "O", "O", "O", "O", "O", "O", "Ba", "Ba", "Ba", "Ba", "W", "W", "W", "W", "O", "O", "O", "O", "O", "O", "O", "O", "O", "O", "O", "O", "O", "O", "O", "O", "Ba", "Ba", "Ba", "Ba", "W", "W", "W", "W", "O", "O", "O", "O", "O", "O", "O", "O", "Ni", "Ni", "Ni", "Ni", "Ni", "Ni", "Ni", "Ni", "Ni", "Ni", "Ni", "Ni", "Ni", "Ni", "Ni", "Ni", "Ni", "Ni", "Ni", "Ni", "Ni", "Ni", "Ni", "Ni", "Ni", "Ni", "Ni", "Ni", "Ni", "Ni", "Ni", "Ni", "Ni", "Ni", "Ni", "Ni", "Ni", "Ni", "Ni", "Ni", "Ni", "Ni", "Ni", "Ni", "Ni", "Ni", "Ni", "Ni", "Ni", "Ni", "Ni", "Ni", "Ni", "Ni", "Ni", "Ni", "Ni", "Ni", "Ni", "Ni", "Ni", "Ni", "Ni", "Ni", "Ni", "Ni", "Ni", "Ni", "Ni", "Ni", "Ni", "Ni", "Ni", "Ni", "Ni", "Ni", "Ni", "Ni", "Ni", "Ni", "Ni", "Ni", "Ni", "Ni"], "positions_angstrom": [[4.816, 1.609, 5.5], [4.816, 7.224, 5.5], [4.816, 12.839, 5.5], [4.816, 18.454, 5.5], [0.796, 4.017, 5.501], [0.796, 9.631, 5.501], [0.796, 15.246, 5.501], [0.796, 20.861, 5.501], [2.811, -0.0, 6.404], [2.811, 5.615, 6.404], [2.811, 11.229, 6.404], [2.811, 16.844, 6.404], [0.002, 2.81, 6.517], [0.002, 8.425, 6.517], [0.002, 14.04, 6.517], [0.002, 19.654, 6.517], [4.321, 3.636, 7.463], [4.321, 9.251, 7.463], [4.321, 14.866, 7.463], [4.321, 20.48, 7.463], [1.304, 1.982, 7.453], [1.304, 7.596, 7.453], [1.304, 13.211, 7.453], [1.304, 18.826, 7.453], [4.326, 0.741, 8.534], [4.326, 6.356, 8.534], [4.326, 11.971, 8.534], [4.326, 17.586, 8.534], [1.295, 4.875, 8.536], [1.295, 10.49, 8.536], [1.295, 16.105, 8.536], [1.295, 21.719, 8.536], [2.808, 2.806, 9.549], [2.808, 8.421, 9.549], [2.808, 14.036, 9.549], [2.808, 19.651, 9.549], [0.001, 22.458, 9.524], [0.001, 5.614, 9.524], [0.001, 11.229, 9.524], [0.001, 16.844, 9.524], [0.719, 1.291, 10.527], [0.719, 6.906, 10.527], [0.719, 12.521, 10.527], [0.719, 18.136, 10.527], [4.896, 4.324, 10.527], [4.896, 9.938, 10.527], [4.896, 15.553, 10.527], [4.896, 21.168, 10.527], [2.097, 4.269, 11.826], [2.073, 9.954, 11.736], [2.14, 15.535, 11.78], [2.105, 21.121, 11.74], [3.486, 1.347, 11.783], [3.516, 6.896, 11.733], [3.534, 12.521, 11.766], [3.508, 18.193, 11.823], [0.004, 2.771, 12.747], [0.01, 8.401, 12.637], [-0.019, 14.07, 12.668], [-0.0, 19.665, 12.718], [2.797, -0.011, 12.705], [2.864, 5.588, 12.745], [2.787, 11.235, 12.738], [2.78, 16.869, 12.766], [1.466, 0.606, 13.716], [1.613, 6.299, 13.803], [1.495, 11.982, 13.725], [1.435, 17.56, 13.711], [4.201, 4.884, 13.695], [4.05, 10.475, 13.755], [4.059, 16.225, 13.833], [4.111, 21.771, 13.695], [1.379, 3.26, 15.316], [1.49, 9.129, 14.818], [1.434, 14.761, 14.928], [1.506, 20.095, 15.374], [4.006, 2.067, 15.3], [4.182, 7.727, 14.865], [4.073, 13.351, 14.864], [4.297, 19.314, 15.354], [-0.006, -0.096, 15.848], [0.062, 5.591, 15.886], [-0.029, 11.219, 15.835], [-0.005, 16.953, 15.92], [2.752, 2.77, 16.343], [2.831, 8.45, 15.779], [2.757, 14.016, 15.862], [2.902, 19.694, 16.397], [3.482, 4.386, 16.843], [3.469, 9.787, 16.793], [3.462, 15.323, 16.872], [3.403, 21.331, 17.167], [1.989, 1.247, 17.194], [2.163, 7.158, 16.823], [2.078, 12.626, 16.79], [2.485, 18.028, 17.139], [5.75, 19.74, 18.805], [3.64, 18.617, 18.703], [7.061, 17.606, 18.738], [6.559, 23.007, 18.739], [4.444, 21.887, 18.74], [7.884, 20.805, 18.704], [5.235, 25.113, 18.823], [8.702, 24.135, 18.706], [5.987, 28.285, 18.909], [3.87, 27.193, 18.668], [7.308, 26.204, 18.846], [6.776, 31.563, 18.847], [4.712, 30.395, 18.85], [8.113, 29.382, 18.696], [5.505, 33.652, 18.896], [3.381, 32.571, 18.683], [6.273, 36.901, 18.844], [4.222, 35.73, 18.845], [7.615, 34.766, 18.676], [4.984, 38.981, 18.907], [8.475, 37.876, 18.701], [7.492, 19.238, 20.48], [5.355, 18.157, 20.501], [3.215, 17.059, 20.502], [8.301, 22.426, 20.492], [6.162, 21.386, 20.449], [4.021, 20.259, 20.474], [6.952, 24.563, 20.519], [4.804, 23.48, 20.462], [7.757, 27.793, 20.502], [5.596, 26.692, 20.53], [3.474, 25.629, 20.496], [8.555, 30.976, 20.474], [6.419, 29.916, 20.522], [4.245, 28.808, 20.478], [7.25, 33.144, 20.482], [5.075, 32.04, 20.523], [8.039, 36.32, 20.486], [5.911, 35.261, 20.524], [3.74, 34.161, 20.489], [6.728, 38.474, 20.496], [4.554, 37.377, 20.53], [5.754, 19.747, 22.236], [3.615, 18.678, 22.236], [7.09, 17.608, 22.236], [6.556, 22.956, 22.236], [4.417, 21.886, 22.236], [7.892, 20.817, 22.236], [5.219, 25.095, 22.236], [8.695, 24.025, 22.236], [6.021, 28.303, 22.236], [3.882, 27.234, 22.236], [7.358, 26.164, 22.236], [6.823, 31.512, 22.236], [4.684, 30.442, 22.236], [8.16, 29.373, 22.236], [5.486, 33.65, 22.236], [3.347, 32.581, 22.236], [6.288, 36.859, 22.236], [4.149, 35.79, 22.236], [7.625, 34.72, 22.236], [4.951, 38.998, 22.236], [8.427, 37.928, 22.236], [7.492, 19.212, 23.969], [5.352, 18.143, 23.969], [3.214, 17.074, 23.969], [8.294, 22.421, 23.969], [6.155, 21.352, 23.969], [4.016, 20.282, 23.969], [6.957, 24.56, 23.969], [4.818, 23.49, 23.969], [7.759, 27.768, 23.969], [5.62, 26.699, 23.969], [3.481, 25.629, 23.969], [8.561, 30.977, 23.969], [6.422, 29.907, 23.969], [4.283, 28.838, 23.969], [7.224, 33.116, 23.969], [5.085, 32.046, 23.969], [8.026, 36.324, 23.969], [5.887, 35.255, 23.969], [3.748, 34.185, 23.969], [6.689, 38.463, 23.969], [4.55, 37.394, 23.969]]}, "structure_relaxed_by_DFT": {"cell_angstrom": [[5.615, 0.0, 0.0], [0.0, 22.459, 0.0], [0.0, 0.0, 29.469]], "elements": ["O", "O", "O", "O", "O", "O", "O", "O", "Ba", "Ba", "Ba", "Ba", "W", "W", "W", "W", "O", "O", "O", "O", "O", "O", "O", "O", "O", "O", "O", "O", "O", "O", "O", "O", "Ba", "Ba", "Ba", "Ba", "W", "W", "W", "W", "O", "O", "O", "O", "O", "O", "O", "O", "O", "O", "O", "O", "O", "O", "O", "O", "Ba", "Ba", "Ba", "Ba", "W", "W", "W", "W", "O", "O", "O", "O", "O", "O", "O", "O", "O", "O", "O", "O", "O", "O", "O", "O", "Ba", "Ba", "Ba", "Ba", "W", "W", "W", "W", "O", "O", "O", "O", "O", "O", "O", "O", "Ni", "Ni", "Ni", "Ni", "Ni", "Ni", "Ni", "Ni", "Ni", "Ni", "Ni", "Ni", "Ni", "Ni", "Ni", "Ni", "Ni", "Ni", "Ni", "Ni", "Ni", "Ni", "Ni", "Ni", "Ni", "Ni", "Ni", "Ni", "Ni", "Ni", "Ni", "Ni", "Ni", "Ni", "Ni", "Ni", "Ni", "Ni", "Ni", "Ni", "Ni", "Ni", "Ni", "Ni", "Ni", "Ni", "Ni", "Ni", "Ni", "Ni", "Ni", "Ni", "Ni", "Ni", "Ni", "Ni", "Ni", "Ni", "Ni", "Ni", "Ni", "Ni", "Ni", "Ni", "Ni", "Ni", "Ni", "Ni", "Ni", "Ni", "Ni", "Ni", "Ni", "Ni", "Ni", "Ni", "Ni", "Ni", "Ni", "Ni", "Ni", "Ni", "Ni", "Ni"], "positions_angstrom": [[4.816, 1.609, 5.5], [4.816, 7.224, 5.5], [4.816, 12.839, 5.5], [4.816, 18.454, 5.5], [0.796, 4.017, 5.501], [0.796, 9.631, 5.501], [0.796, 15.246, 5.501], [0.796, 20.861, 5.501], [2.811, -0.0, 6.404], [2.811, 5.615, 6.404], [2.811, 11.229, 6.404], [2.811, 16.844, 6.404], [0.002, 2.81, 6.517], [0.002, 8.425, 6.517], [0.002, 14.04, 6.517], [0.002, 19.654, 6.517], [4.321, 3.636, 7.463], [4.321, 9.251, 7.463], [4.321, 14.866, 7.463], [4.321, 20.48, 7.463], [1.304, 1.982, 7.453], [1.304, 7.596, 7.453], [1.304, 13.211, 7.453], [1.304, 18.826, 7.453], [4.326, 0.741, 8.534], [4.326, 6.356, 8.534], [4.326, 11.971, 8.534], [4.326, 17.586, 8.534], [1.295, 4.875, 8.536], [1.295, 10.49, 8.536], [1.295, 16.105, 8.536], [1.295, 21.719, 8.536], [2.808, 2.806, 9.549], [2.808, 8.421, 9.549], [2.808, 14.036, 9.549], [2.808, 19.651, 9.549], [0.001, 22.458, 9.524], [0.001, 5.614, 9.524], [0.001, 11.229, 9.524], [0.001, 16.844, 9.524], [0.719, 1.291, 10.527], [0.719, 6.906, 10.527], [0.719, 12.521, 10.527], [0.719, 18.136, 10.527], [4.896, 4.324, 10.527], [4.896, 9.938, 10.527], [4.896, 15.553, 10.527], [4.896, 21.168, 10.527], [2.077, 4.282, 11.741], [2.088, 9.947, 11.648], [2.138, 15.538, 11.711], [2.087, 21.131, 11.67], [3.504, 1.33, 11.697], [3.528, 6.886, 11.649], [3.543, 12.534, 11.706], [3.538, 18.193, 11.693], [-0.01, 2.777, 12.767], [0.006, 8.422, 12.629], [0.003, 14.071, 12.713], [0.014, 19.659, 12.745], [2.797, -0.01, 12.639], [2.846, 5.596, 12.672], [2.784, 11.236, 12.663], [2.831, 16.875, 12.666], [1.478, 0.621, 13.651], [1.583, 6.307, 13.712], [1.469, 11.96, 13.62], [1.529, 17.572, 13.657], [4.163, 4.881, 13.633], [4.048, 10.514, 13.697], [4.15, 16.257, 13.687], [4.102, 21.764, 13.631], [1.352, 3.279, 15.179], [1.501, 9.162, 14.714], [1.503, 14.725, 14.955], [1.499, 20.149, 15.202], [3.998, 2.079, 15.134], [4.142, 7.699, 14.728], [4.149, 13.468, 14.947], [4.269, 19.263, 15.21], [-0.014, -0.062, 15.771], [0.04, 5.59, 15.811], [-0.02, 11.281, 15.792], [0.061, 16.951, 15.824], [2.739, 2.769, 16.193], [2.826, 8.449, 15.674], [2.819, 14.078, 15.97], [2.879, 19.709, 16.242], [3.474, 4.371, 16.701], [3.514, 9.767, 16.669], [3.511, 15.586, 16.743], [3.402, 21.322, 17.006], [2.007, 1.242, 17.025], [2.129, 7.156, 16.693], [2.134, 12.536, 16.669], [2.4, 18.092, 17.008], [5.745, 19.733, 18.716], [3.639, 18.623, 18.614], [7.036, 17.591, 18.661], [6.545, 22.991, 18.654], [4.458, 21.875, 18.652], [7.862, 20.812, 18.607], [5.223, 25.105, 18.735], [8.718, 24.113, 18.598], [5.988, 28.269, 18.83], [3.859, 27.202, 18.563], [7.308, 26.185, 18.765], [6.769, 31.55, 18.768], [4.707, 30.381, 18.763], [8.127, 29.368, 18.592], [5.497, 33.646, 18.831], [3.362, 32.561, 18.584], [6.269, 36.88, 18.732], [4.208, 35.727, 18.756], [7.615, 34.765, 18.56], [4.958, 38.977, 18.8], [8.467, 37.779, 18.53], [7.487, 19.223, 20.385], [5.342, 18.14, 20.409], [3.204, 17.034, 20.39], [8.295, 22.421, 20.39], [6.157, 21.367, 20.375], [4.012, 20.255, 20.382], [6.948, 24.55, 20.416], [4.799, 23.481, 20.384], [7.748, 27.787, 20.416], [5.587, 26.676, 20.438], [3.46, 25.626, 20.402], [8.548, 30.968, 20.382], [6.416, 29.906, 20.422], [4.239, 28.807, 20.398], [7.246, 33.131, 20.396], [5.068, 32.023, 20.425], [8.04, 36.313, 20.396], [5.91, 35.262, 20.426], [3.74, 34.15, 20.408], [6.713, 38.45, 20.404], [4.55, 37.365, 20.42], [5.748, 19.738, 22.168], [3.609, 18.668, 22.168], [7.085, 17.599, 22.168], [6.55, 22.946, 22.168], [4.411, 21.877, 22.168], [7.887, 20.807, 22.168], [5.213, 25.085, 22.168], [8.689, 24.016, 22.168], [6.015, 28.293, 22.168], [3.876, 27.224, 22.168], [7.352, 26.154, 22.168], [6.817, 31.502, 22.168], [4.678, 30.432, 22.168], [8.154, 29.363, 22.168], [5.48, 33.641, 22.168], [3.342, 32.571, 22.168], [6.283, 36.849, 22.168], [4.144, 35.78, 22.168], [7.62, 34.71, 22.168], [4.946, 38.988, 22.168], [8.422, 37.919, 22.168], [7.486, 19.203, 23.902], [5.347, 18.133, 23.902], [3.208, 17.064, 23.902], [8.288, 22.411, 23.902], [6.149, 21.342, 23.902], [4.01, 20.272, 23.902], [6.951, 24.55, 23.902], [4.812, 23.481, 23.902], [7.753, 27.759, 23.902], [5.614, 26.689, 23.902], [3.475, 25.62, 23.902], [8.555, 30.967, 23.902], [6.416, 29.898, 23.902], [4.278, 28.828, 23.902], [7.218, 33.106, 23.902], [5.08, 32.037, 23.902], [8.021, 36.314, 23.902], [5.882, 35.245, 23.902], [3.743, 34.176, 23.902], [6.684, 38.454, 23.902], [4.545, 37.384, 23.902]]}, "notes_on_the_results": {"warnings": ["The ceramic's top, from which the height is taken, is at its highest O, and 0.31 Å above the bare face's. Of the atoms in its outer 1 Å, 3 of 8 O have risen by 0.29 to 0.31 Å and 3 of 3 W have risen by 0.28 to 0.55 Å. The rest have kept their heights within 0.1 Å."]}, "run_times": ["search of a film's placings with PET-MAD (180 atoms): 382 s on 16 vCPUs (AMD EPYC).", "r²SCAN+rVV10 relaxation of a slab (180 atoms): 1,423 s on 60 vCPUs (Intel Xeon).", "r²SCAN+rVV10 relaxation of a slab, 4 runs (84 to 96 atoms): 62 to 1,329 s each on 16 vCPUs (AMD EPYC, Intel Xeon).", "r²SCAN+rVV10 levels of a slab (180 atoms): 273 s on 60 vCPUs (AMD EPYC)."]}